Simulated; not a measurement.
{"material": "amorphous Ge₂₈Si₂₀Te₃₀Se₂₂", "nominal_atomic_percent": {"Ge": 28.0, "Se": 22.0, "Si": 20.0, "Te": 30.0}, "how_its_cells_were_made": "A learned potential (a NEP) cooled 6 melts of about 100 atoms (starting temperature 1200 K) at 0.7 K/ps, under 0.3 GPa, and another, PET-MAD, annealed them. VASP, in r²SCAN+rVV10 without spin, then relaxed each glass's atoms and volume at 0 K. The melts were cooled under a load, which was chosen to bring six trial glasses near their measured densities. So fast a quench leaves more disorder than a real glass has, and the composition may really crystallise or unmix.", "cell": "Number 2 of 6. One cell's values scatter about the glass's.", "atoms_in_the_cell": {"Ge": 28, "Se": 22, "Si": 20, "Te": 30}, "structure": {"method": "A learned potential's quench, last relaxed in r²SCAN+rVV10 by our DFT code.", "cubic_cell_side_angstrom": 14.401, "positions_angstrom": {"Ge": [[8.24, 9.05, 4.86], [5.68, 7.34, 7.88], [6.15, 9.95, 8.14], [4.96, 3.63, 0.92], [5.88, 12.48, 11.17], [3.52, 6.45, 2.39], [11.22, 9.94, 2.18], [9.46, 11.47, 9.6], [14.13, 13.61, 1.37], [3.46, 12.99, 0.51], [0.74, 3.57, 10.03], [10.04, 14.06, 2.37], [7.46, 13.32, 2.61], [7.9, 8.66, 11.28], [5.7, 12.11, 1.05], [13.84, 7.75, 12.0], [7.41, 6.72, 1.23], [13.53, 12.33, 4.01], [12.16, 6.32, 13.34], [2.73, 2.44, 0.33], [7.72, 10.94, 6.42], [2.63, 13.57, 5.29], [9.07, 3.43, 1.24], [13.19, 11.97, 11.01], [0.91, 9.24, 10.49], [6.85, 5.99, 3.51], [6.36, 0.5, 10.84], [1.19, 10.75, 3.01]], "Se": [[2.89, 10.34, 11.73], [4.98, 4.46, 3.31], [8.61, 10.29, 2.69], [11.41, 6.54, 1.24], [8.17, 7.3, 7.84], [2.56, 6.46, 5.39], [6.25, 4.03, 7.13], [11.33, 0.47, 6.07], [1.33, 7.33, 13.45], [13.76, 8.31, 6.61], [2.31, 7.95, 9.09], [14.07, 10.74, 9.16], [9.74, 11.82, 7.28], [2.77, 3.98, 12.71], [8.99, 2.78, 12.05], [2.45, 10.08, 5.1], [5.18, 9.78, 1.3], [6.42, 1.13, 2.52], [4.75, 2.16, 10.09], [2.41, 3.96, 8.22], [0.21, 13.06, 6.21], [8.51, 13.73, 13.48]], "Si": [[1.21, 5.26, 6.85], [8.37, 2.87, 9.81], [1.1, 8.27, 5.09], [1.16, 5.09, 13.84], [7.21, 10.8, 10.12], [7.41, 1.28, 12.9], [1.94, 11.86, 13.3], [6.82, 12.2, 13.35], [0.1, 2.15, 5.12], [6.99, 2.33, 0.65], [8.25, 5.15, 7.09], [3.69, 12.11, 10.31], [7.33, 9.12, 1.15], [8.74, 5.33, 4.81], [13.53, 0.73, 6.67], [9.45, 5.68, 0.4], [11.92, 14.21, 3.96], [6.23, 3.83, 9.45], [0.65, 13.26, 11.96], [0.47, 7.01, 8.12]], "Te": [[6.53, 12.86, 5.06], [13.37, 5.94, 9.84], [14.22, 0.67, 13.42], [2.4, 14.26, 2.55], [10.11, 3.96, 8.35], [0.12, 10.77, 0.2], [11.09, 13.37, 10.41], [13.35, 4.03, 13.19], [11.35, 12.4, 0.87], [10.23, 7.35, 4.6], [2.58, 1.9, 5.24], [1.43, 4.78, 1.93], [3.99, 11.47, 7.95], [4.2, 0.5, 13.33], [5.83, 8.09, 4.65], [14.39, 8.36, 2.86], [5.55, 6.0, 10.45], [10.69, 1.51, 0.56], [2.0, 13.98, 9.96], [9.78, 6.1, 12.32], [13.48, 1.52, 9.05], [13.32, 1.72, 2.85], [8.47, 10.19, 13.51], [8.18, 0.51, 8.97], [5.18, 6.11, 14.33], [12.29, 10.03, 12.61], [10.47, 9.11, 10.28], [9.7, 3.28, 3.8], [13.56, 4.44, 5.63], [11.49, 10.83, 4.69]]}}, "density": {"method": "The volume that VASP's r²SCAN+rVV10 gave after the learned potential's quench.", "known_error": "It was about 4% under the measured density in 32 chalcogenide glasses and films.", "g_per_cm3": 4.54}, "thermal_conductivity": {"method": "Calculated by the harmonic theory of Allen and Feldman, in r²SCAN+rVV10 without spin, by our plane-wave PAW DFT code. That relaxed the cell's atoms again at its volume, to 0.003 eV/Å, and found its force constants by perturbation theory, at 300 eV and Γ. They were interpolated to 4×4×4 wavevectors. The long-ranged forces of the Born charges are left out in this cell, where the filled and empty levels at that k-point, which may be a defect's, lie within 0.5 eV, and the levels there are smeared by 0.05 eV. A mode's diffusivity sums its couplings to the others by the heat flux, and we gave that sum's delta function a Gaussian's standard deviation of 0.41 meV, which is four spacings of the lower half of the modes. The modes have Bose–Einstein statistics, and the structure is frozen at every temperature. Anharmonicity, the long free paths of sound waves, any electrons' heat and a film's interfaces are left out.", "known_error": "It usually reads low, and it failed its check on changes. For about 35 chalcogenide glasses and films at room temperature, it gave a median of about 0.75 of the measured value, and 0.6 to 1.15 for eight in ten. Most bulk selenides read about 0.7, as did Ge₂Sb₂Te₅, the best-measured film, while one laboratory's films and two Te-rich glasses mostly read high. It followed the changes among bulk Ge–Ga–Se glasses, but among like tellurides it did worse than assuming none. Other temperatures are unchecked, and many such glasses soften or crystallise below 600 K.", "at_300_k_w_per_m_k": 0.154, "along_x_y_and_z_at_300_k_w_per_m_k": [0.136, 0.166, 0.158], "by_temperature_w_per_m_k": {"100 K": 0.14, "150 K": 0.148, "200 K": 0.151, "250 K": 0.153, "300 K": 0.154, "400 K": 0.154, "500 K": 0.155, "600 K": 0.155}}, "run_times": ["r²SCAN+rVV10 relaxation, perturbation theory and Allen–Feldman sums in our DFT code (100 atoms): 937 s on 16 vCPUs (AMD EPYC)."]}